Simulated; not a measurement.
{"material": "amorphous SiO₂/largely crystalline HfO₂ with an oxide layer of 75% Lu and 25% Zr", "family": "dipole layers between amorphous silica and largely crystalline hafnia", "design": {"dopant": "Lu", "codopant": "Zr", "share": 25}, "added_cations_1e14_per_cm2": {"Lu": 5.44, "Zr": 1.81}, "method": "Learned potentials made this structure. NEP89 quenched the two films, and PET-MAD relaxed them, and then, with every mass set to 25 u, melted the middle of the stack at 5000 K, held it at 3200 K for 4.5 ps, cooled it to 1400 K in 9 ps and then to 100 K, and relaxed it. r²SCAN at 500 eV (PAW, Γ point, dipole correction) then relaxed it for up to 12 steps, towards 0.12 eV/Å. Atoms tagged 0 stayed where the potentials put them, and those tagged 2 moved as one body. The undoped stacks' and crystalline oxides' values were calculated beforehand in the DFT code, with the same PAW files. A threshold shift is the vacuum step of a blank, which is the same stack with a layer of HfO₂, less this stack's.", "check_against_measurements": "This method missed its check: for six elements, differences between mean shifts were 0.32 V off, where 0.25 was allowed and predicting no change gives 0.44. That supports a large change's direction, and not its size. The other quantities are unchecked. No measured shift was compared for Lu. No measured shift was compared for Zr.", "limits": "There is no silicon channel, gate metal or fixed charge, and the layer was put at the interface by hand. The potentials have no explicit long-range electrostatics. PET-MAD's energies favour large dipoles more than r²SCAN's do, so it probably exaggerates differences between layers. The slab's free faces can set its gap. The melt's height is fixed by an assumed volume for each oxide, which the added thickness mostly repeats.", "note": "This is one small glass. Its step scatters from glass to glass by 0.6 to 1.2 V, depending on the layer, so only the mean of many is a prediction. A state's shares are as the DFT code divides it among the atoms, and another division would give other shares.", "zero_of_the_shifts": "The blank only adds HfO₂ to HfO₂, which should shift nothing, yet its vacuum step lies 0.26 ± 0.05 V from that of the stack with no layer, for an unknown cause. So the zero of these shifts is unsure by about that much, and those from the blank were mostly more negative than the measured ones. This layer's mean shift is negative from the blank and positive from the stack with no layer, so the calculation doesn't show which way it moves a threshold.", "threshold_shift_of_all_cells_V": {"mean": -0.255, "standard_error": 0.071, "cells": 127, "mean_from_the_stack_with_no_layer": 0.009}, "r2SCAN": {"vacuum_step_hafnia_less_silica_eV": -2.288, "slab_gap_eV": 3.465, "highest_filled_state_shares": {"Si": 0.02, "O": 0.89, "Hf": 0.0, "Zr": 0.0, "Lu": 0.08}, "lowest_empty_state_shares": {"Si": 0.0, "O": 0.48, "Hf": 0.51, "Zr": 0.0, "Lu": 0.01}, "threshold_shift_V": 0.371, "largest_force_left_eV_per_angstrom": 0.078, "dopants": {"Lu": {"effective_coordination_number": 5.15, "oxygen_bond_angstrom": 2.193, "share_of_its_oxygens_on_Si": 0.38, "share_of_its_oxygens_on_Hf": 0.62}, "Zr": {"effective_coordination_number": 4.98, "oxygen_bond_angstrom": 2.071, "share_of_its_oxygens_on_Si": 0.36, "share_of_its_oxygens_on_Hf": 0.45}}, "Si_O_Si_bridges": 41, "oxygens_on_one_Si": 14, "O_O_bonds": 0}, "structure_from_the_learned_potentials": {"cell_angstrom": [10.5, 10.5, 29.0], "elements": "Si Si O O Si O Si O O O O O Si O O O Si O O O O Si O O Si O O O O O Si O O O O O O Si O O Si O O O Si O O O O O O Si O Si O O O Si O Si Si O Si Si Si Si Si O Si O Si O O O O Hf O Hf O O Hf O O Hf Hf Hf O Hf Hf O Hf O O O O O O O O Hf Hf O O O Hf Hf O Hf O O O O O Hf O O Hf Hf O O O Hf O O O O O Hf O O O Hf Hf O O O O Hf Hf Hf O O O O O O O Zr O O Lu Lu O O O Lu Zr O O O Lu Lu Lu O O", "tags": "111011001010100101001111001110011000111011100111001000000111101000000110222122221111121121111222212122212212221121122211112111211122212211212121111111111111111111111", "positions_angstrom": [[10.293, 8.25, 11.043], [0.28, 0.706, 11.381], [9.275, 7.698, 9.958], [8.092, 8.083, 7.697], [0.18, 2.839, 9.038], [0.495, 5.6, 17.34], [3.524, 4.917, 7.723], [3.116, 3.634, 6.778], [3.234, 1.462, 10.247], [4.098, 6.416, 5.231], [4.742, 3.535, 11.243], [0.769, 2.7, 5.802], [2.526, 7.942, 11.424], [2.774, 8.664, 6.201], [2.64, 6.227, 7.364], [7.345, 1.135, 9.809], [5.498, 5.743, 5.863], [10.299, 4.253, 9.786], [1.29, 6.825, 5.275], [4.812, 10.078, 5.795], [5.244, 10.225, 10.284], [4.079, 2.878, 9.922], [2.699, 0.016, 14.842], [7.406, 9.624, 11.626], [6.309, 0.128, 5.989], [5.06, 5.32, 7.37], [3.421, 5.602, 17.502], [1.072, 7.283, 11.037], [3.386, 4.235, 9.222], [6.863, 2.955, 7.432], [2.055, 2.389, 6.758], [5.123, 2.222, 8.912], [3.576, 6.775, 11.565], [10.346, 6.828, 7.616], [1.585, 2.335, 8.316], [8.13, 5.674, 8.71], [9.517, 8.371, 12.484], [6.548, 0.334, 10.969], [5.6, 0.394, 14.907], [6.619, 6.899, 5.807], [8.59, 9.67, 12.716], [10.443, 1.756, 10.211], [7.536, 3.606, 10.116], [3.594, 10.123, 8.23], [2.75, 7.057, 5.97], [8.77, 5.231, 11.582], [9.444, 0.588, 12.414], [0.545, 5.869, 14.871], [6.418, 1.572, 5.23], [9.166, 7.465, 5.375], [8.222, 10.037, 14.229], [3.431, 10.082, 6.624], [10.021, 4.987, 5.865], [7.791, 7.989, 6.09], [2.642, 0.963, 6.26], [6.151, 4.342, 5.256], [6.517, 0.387, 7.574], [3.216, 9.403, 13.746], [2.892, 9.187, 10.456], [3.709, 10.424, 9.818], [5.092, 0.978, 13.48], [9.66, 3.036, 7.785], [8.684, 4.709, 10.008], [9.029, 7.041, 8.536], [10.364, 6.546, 6.005], [6.956, 3.012, 5.799], [6.589, 1.735, 8.46], [8.534, 3.008, 5.403], [9.867, 3.431, 6.21], [0.246, 9.759, 10.664], [9.936, 5.927, 16.087], [7.341, 9.453, 5.537], [5.926, 7.395, 23.764], [8.318, 9.144, 21.757], [3.118, 0.394, 23.711], [7.393, 4.972, 19.856], [5.597, 2.145, 21.953], [9.735, 0.391, 22.242], [5.925, 0.396, 23.764], [3.069, 9.146, 21.754], [7.984, 3.507, 16.977], [7.72, 1.912, 15.842], [9.39, 2.437, 17.929], [2.874, 2.447, 19.736], [0.23, 5.535, 19.378], [7.07, 9.144, 23.341], [1.844, 4.192, 19.547], [9.126, 1.577, 14.371], [4.484, 7.395, 22.237], [4.354, 7.628, 20.132], [2.258, 8.807, 19.618], [3.572, 5.552, 14.651], [8.497, 5.447, 18.303], [5.597, 5.644, 21.952], [3.068, 2.146, 21.755], [0.676, 0.392, 23.767], [3.068, 5.648, 21.755], [6.241, 1.329, 12.294], [8.366, 3.896, 23.716], [8.866, 9.152, 19.562], [1.822, 5.642, 23.342], [5.925, 3.896, 23.766], [0.346, 9.144, 21.954], [8.958, 7.174, 16.372], [7.071, 5.644, 23.342], [1.821, 2.143, 23.342], [5.928, 5.896, 18.936], [7.07, 2.144, 23.342], [0.676, 3.893, 23.77], [3.117, 3.895, 23.71], [1.875, 6.865, 19.572], [4.258, 10.236, 12.801], [8.318, 2.146, 21.758], [2.233, 5.021, 16.027], [7.164, 8.22, 18.856], [3.118, 7.395, 23.713], [9.734, 7.392, 22.242], [4.485, 3.896, 22.238], [0.556, 9.341, 18.722], [9.734, 0.438, 20.183], [5.71, 10.425, 17.61], [7.158, 6.829, 17.361], [0.346, 5.643, 21.955], [9.687, 7.272, 20.102], [10.344, 0.675, 15.813], [8.687, 10.278, 17.868], [0.345, 2.143, 21.957], [5.46, 9.528, 19.35], [2.335, 3.139, 15.837], [1.839, 1.378, 18.498], [0.678, 7.393, 23.767], [1.822, 9.142, 23.341], [9.734, 3.892, 22.243], [9.483, 4.101, 20.193], [8.367, 7.395, 23.717], [8.367, 0.393, 23.715], [6.207, 8.093, 16.091], [3.733, 5.732, 19.415], [4.485, 0.396, 22.239], [0.063, 0.718, 17.721], [5.596, 9.146, 21.951], [4.155, 0.45, 20.125], [8.318, 5.647, 21.757], [4.379, 3.852, 20.078], [1.848, 3.968, 12.892], [5.815, 5.513, 13.187], [6.396, 5.352, 16.179], [2.133, 2.18, 13.991], [8.388, 3.149, 13.334], [6.977, 3.321, 18.826], [7.292, 10.171, 16.192], [4.19, 9.758, 16.281], [7.045, 10.499, 20.018], [9.068, 4.598, 15.721], [4.189, 2.308, 13.652], [10.191, 4.501, 13.205], [5.328, 6.456, 14.829], [0.183, 2.732, 14.277], [4.045, 8.301, 14.656], [2.139, 8.634, 12.865], [6.878, 3.858, 12.074], [3.696, 4.934, 12.486], [8.124, 1.714, 19.646], [1.449, 1.061, 12.39], [3.495, 9.052, 18.158]]}, "structure_after_r2SCAN": {"cell_angstrom": [10.5, 10.5, 29.0], "elements": "Si Si O O Si O Si O O O O O Si O O O Si O O O O Si O O Si O O O O O Si O O O O O O Si O O Si O O O Si O O O O O O Si O Si O O O Si O Si Si O Si Si Si Si Si O Si O Si O O O O Hf O Hf O O Hf O O Hf Hf Hf O Hf Hf O Hf O O O O O O O O Hf Hf O O O Hf Hf O Hf O O O O O Hf O O Hf Hf O O O Hf O O O O O Hf O O O Hf Hf O O O O Hf Hf Hf O O O O O O O Zr O O Lu Lu O O O Lu Zr O O O Lu Lu Lu O O", "tags": "111011001010100101001111001110011000111011100111001000000111101000000110222122221111121121111222212122212212221121122211112111211122212211212121111111111111111111111", "positions_angstrom": [[10.219, 8.293, 11.051], [0.202, 0.755, 11.376], [9.227, 7.725, 9.956], [8.092, 8.083, 7.697], [0.182, 2.858, 9.029], [0.308, 5.752, 17.295], [3.524, 4.917, 7.723], [3.116, 3.634, 6.778], [3.221, 1.487, 10.241], [4.098, 6.416, 5.231], [4.724, 3.588, 11.212], [0.769, 2.7, 5.802], [2.437, 8.009, 11.43], [2.774, 8.664, 6.201], [2.64, 6.227, 7.364], [7.32, 1.124, 9.818], [5.498, 5.743, 5.863], [10.312, 4.277, 9.78], [1.29, 6.825, 5.275], [4.812, 10.078, 5.795], [5.2, 10.221, 10.294], [4.066, 2.893, 9.906], [2.553, 0.162, 14.794], [7.321, 9.652, 11.663], [6.309, 0.128, 5.989], [5.06, 5.32, 7.37], [3.184, 5.749, 17.485], [1.0, 7.324, 11.043], [3.364, 4.247, 9.219], [6.863, 2.955, 7.432], [2.055, 2.389, 6.758], [5.122, 2.23, 8.914], [3.502, 6.863, 11.632], [10.346, 6.828, 7.616], [1.585, 2.335, 8.316], [8.13, 5.674, 8.71], [9.446, 8.425, 12.498], [6.489, 0.36, 10.972], [5.451, 0.521, 14.854], [6.619, 6.899, 5.807], [8.517, 9.725, 12.732], [10.383, 1.785, 10.192], [7.567, 3.59, 10.102], [3.594, 10.123, 8.23], [2.75, 7.057, 5.97], [8.727, 5.296, 11.533], [9.364, 0.644, 12.411], [0.374, 5.997, 14.822], [6.418, 1.572, 5.23], [9.166, 7.465, 5.375], [8.118, 10.113, 14.231], [3.431, 10.082, 6.624], [10.021, 4.987, 5.865], [7.791, 7.989, 6.09], [2.642, 0.963, 6.26], [6.151, 4.342, 5.256], [6.517, 0.387, 7.574], [3.065, 9.555, 13.687], [2.822, 9.225, 10.441], [3.675, 10.441, 9.811], [4.965, 1.108, 13.424], [9.66, 3.036, 7.785], [8.69, 4.715, 9.982], [9.029, 7.041, 8.536], [10.364, 6.546, 6.005], [6.956, 3.012, 5.799], [6.589, 1.735, 8.46], [8.534, 3.008, 5.403], [9.867, 3.431, 6.21], [0.17, 9.801, 10.676], [9.76, 6.067, 16.037], [7.341, 9.453, 5.537], [5.634, 7.57, 23.739], [8.026, 9.319, 21.732], [2.826, 0.57, 23.687], [7.161, 5.159, 19.798], [5.305, 2.32, 21.928], [9.443, 0.566, 22.217], [5.633, 0.57, 23.74], [2.777, 9.321, 21.73], [7.774, 3.658, 16.913], [7.57, 2.057, 15.782], [9.167, 2.596, 17.903], [2.641, 2.609, 19.701], [-0.01, 5.694, 19.327], [6.778, 9.319, 23.317], [1.579, 4.34, 19.536], [9.011, 1.678, 14.338], [4.192, 7.57, 22.213], [4.09, 7.811, 20.104], [2.034, 8.974, 19.577], [3.446, 5.7, 14.609], [8.293, 5.633, 18.27], [5.305, 5.819, 21.927], [2.776, 2.321, 21.73], [0.384, 0.567, 23.743], [2.776, 5.823, 21.73], [6.15, 1.39, 12.264], [8.074, 4.071, 23.691], [8.625, 9.321, 19.548], [1.529, 5.817, 23.318], [5.633, 4.071, 23.741], [0.054, 9.318, 21.93], [8.765, 7.306, 16.304], [6.779, 5.819, 23.318], [1.529, 2.318, 23.318], [5.697, 6.086, 18.89], [6.778, 2.319, 23.318], [0.384, 4.068, 23.746], [2.824, 4.07, 23.686], [1.628, 7.033, 19.524], [4.094, 10.395, 12.744], [8.026, 2.321, 21.733], [2.073, 5.18, 15.956], [6.928, 8.397, 18.823], [2.826, 7.57, 23.689], [9.442, 7.568, 22.218], [4.193, 4.071, 22.213], [0.304, 9.499, 18.741], [9.478, 0.624, 20.168], [5.505, 10.588, 17.575], [6.963, 7.005, 17.308], [0.054, 5.818, 21.931], [9.418, 7.431, 20.079], [10.168, 0.782, 15.827], [8.454, 10.452, 17.868], [0.053, 2.318, 21.933], [5.235, 9.697, 19.31], [2.232, 3.305, 15.797], [1.618, 1.531, 18.475], [0.386, 7.568, 23.742], [1.53, 9.316, 23.317], [9.442, 4.067, 22.218], [9.212, 4.275, 20.17], [8.075, 7.57, 23.692], [8.075, 0.568, 23.69], [6.016, 8.274, 16.053], [3.496, 5.907, 19.381], [4.193, 0.571, 22.215], [-0.166, 0.876, 17.725], [5.304, 9.321, 21.927], [3.888, 0.608, 20.099], [8.026, 5.822, 21.733], [4.128, 4.027, 20.057], [1.755, 4.064, 12.873], [5.732, 5.591, 13.161], [6.217, 5.531, 16.136], [2.026, 2.283, 13.977], [8.305, 3.24, 13.298], [6.752, 3.516, 18.755], [7.121, 10.348, 16.159], [4.034, 9.858, 16.229], [6.779, 10.687, 20.01], [8.902, 4.725, 15.697], [4.086, 2.456, 13.609], [10.118, 4.588, 13.155], [5.193, 6.618, 14.73], [0.081, 2.818, 14.264], [3.902, 8.449, 14.575], [1.991, 8.759, 12.829], [6.823, 3.952, 12.019], [3.626, 4.972, 12.461], [7.869, 1.897, 19.606], [1.364, 1.153, 12.377], [3.256, 9.217, 18.104]]}, "run_times": ["melt and quench of 2 cells with the learned potential PET-MAD, 64 runs (165 atoms): 2,137 to 4,841 s each on 4 vCPUs (AMD EPYC, Intel Xeon).", "r²SCAN relaxation, 127 runs (165 atoms): 140 to 736 s each on 16 vCPUs (AMD EPYC, Intel Xeon).", "HSE06 single point, 4 runs (165 atoms): 404 to 910 s each on 16 vCPUs (AMD EPYC, Intel Xeon)."]}